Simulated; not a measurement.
{"formula": "TlSnS3", "space_group": "P-1", "property": "electric field gradients and quadrupole couplings", "method": {"name": "r²SCAN+rVV10", "program": "dft", "known_error": "In our tests on 74 crystals, 83 quadrupole couplings of various elements lay typically 10% from the measured ones, and within 25% four times in five, though small ones can be far off."}, "notes": ["The gradients are for atoms at rest. Vzz is the tensor's principal value of largest size. A coupling is the size of eQVzz/h, for the isotope's tabulated quadrupole moment Q (Stone, IAEA, INDC(NDS)-0833, 2021). A site's number counts its element's sites in the structure's order.", "Spin–orbit coupling is left out, which can move the gradients at and beside Tl and Sn. In our tests it moved some heavy elements' by next to nothing, and Bi's in Bi₂Se₃ by over half.", "We haven't compared a gradient at Tl with measurement, so the known error doesn't cover it.", "The remaining notes are on the crystal's structure and ground state.", "The gap in r²SCAN+rVV10 is typically 20 to 30% too narrow, by our tests."], "caution": "Some of these results are doubtful; see the notes after them.", "structure": {"cell": {"a": 6.608, "b": 6.258, "c": 7.993, "alpha": 115.37, "beta": 95.74, "gamma": 113.25}, "sites": [["Tl", "2i", 0.101, 0.1679, 0.3563], ["Sn", "2i", 0.3065, 0.613, 0.0809], ["S", "2i", 0.0304, 0.4775, 0.7807], ["S", "2i", 0.3513, 0.231, 0.0454], ["S", "2i", 0.4304, -0.0421, 0.6006]], "relaxed_in": "r²SCAN+rVV10", "starting_structure": "a calculated one, made by putting other elements into a structure from the Materials Project or the Crystallography Open Database and relaxing it with the learned potential PET-OMat"}, "values": {"sites": {"Tl": {"Vzz_1e21_V_per_m2": -3.0, "asymmetry": 0.76}, "Sn": {"Vzz_1e21_V_per_m2": -3.48, "asymmetry": 0.6}, "S1": {"Vzz_1e21_V_per_m2": -10.2, "asymmetry": 0.87, "Vzz_axis": "at 87° to its shortest bond (to Sn)", "isotope": "33S", "quadrupole_coupling_size_MHz": 17.1, "highest_NQR_line_MHz": 9.56}, "S2": {"Vzz_1e21_V_per_m2": -11.2, "asymmetry": 0.67, "Vzz_axis": "at 88° to its shortest bond (to Sn)", "isotope": "33S", "quadrupole_coupling_size_MHz": 18.7, "highest_NQR_line_MHz": 10.1}, "S3": {"Vzz_1e21_V_per_m2": 22.4, "asymmetry": 0.92, "Vzz_axis": "towards a neighbouring S", "isotope": "33S", "quadrupole_coupling_size_MHz": 37.6, "highest_NQR_line_MHz": 21.3}}}, "ground_state": {"method": "r²SCAN+rVV10", "program": "dft", "energy_above_hull_meV_per_atom": 30, "magnetic_order": "none"}, "notes_on_the_results": {"notes": ["By Löwdin's projections, S1's p orbital along the axis of Vzz holds 1.72 electrons, and the two across it 1.44 each on average; S2's p orbital along the axis of Vzz holds 1.74 electrons, and the two across it 1.44 each on average; S3's p orbital along the axis of Vzz holds 1.05 electrons, and the two across it 1.65 each on average. These counts move charge from anions to cations, so they compare only between sites with like neighbours, and to about 0.03 electron. In our tests such counts followed large changes of a gradient, but not always those of about 10%.", "Where the asymmetry is near 1, Vzz's sign and axis say little."]}, "run_times": {"this_property": ["r²SCAN+rVV10 single point with electric field gradients (10 atoms, 180 k-points): 15 s on 16 vCPUs (Intel Xeon).", "r²SCAN+rVV10 single point (10 atoms, 180 k-points): 21 s on 16 vCPUs (Intel Xeon).", "Together these used 9.6 vCPU-minutes."]}}